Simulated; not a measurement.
{"case": "Cu as an interstitial at the interface of Al₀.₂₅Ga₀.₇₅N on GaN(0001)", "method": "The results below are calculated by density functional theory, and not measured. Each follows the name of its functional. The learned potential PET-MAD relaxed 72 starting structures. From its lowest, the roomiest holes and displacements of the best, r²SCAN in our DFT code (PAW, 500 eV, Gaussian smearing of 0.1 eV) relaxed 27 to 0.02 eV/Å on a shifted 4×4 k-mesh, and gave the listed sites' values on 10×10. The cell keeps the clean superlattice's size. HSE06, also in our DFT code, ran on the whole cell at r²SCAN's structures. Its value is its difference from r²SCAN on 4×4, added to r²SCAN's. Taking that on 3×3 instead moves the energies and shifts that are given by up to 0.01 eV. Band edges are the bulk crystal's in the same functional, placed in the cell by the potential at its atoms. For the lower density, only each region's lowest site, and any undistorted rival of a distorted one, were relaxed again by r²SCAN in a wider cell, with spin where they had it and values on 5×5. The meshes leave a change of under about 0.03 eV between the densities unresolved. A site has spin only where a moment is given. Nothing has spin–orbit coupling.", "check_against_measurements": "Eight partition energies, of B, P and As between Si or Ge and SiGe and of Be and Zn at junctions on GaAs and InP, were compared with values worked out from measured concentrations, after scaling to the measured alloy where that differed. r²SCAN had the preferred side right in all eight and missed them by 0.05 eV (root mean square), and HSE06 by 0.07 eV, against 0.12 eV for guessing no preference. Arsenic was tested only against Ge, and the values on Si are means over two ordered alloys, of which that with 25% Ge gave P no preference. No measurement tested the segregation energies to the interface itself, the shifts, the offsets, any interstitial, any other dopant or host, or any other sort of junction.", "numerical_checks": "In 13 cases at such junctions, r²SCAN single points in VASP came within 0.02 eV of our DFT code's for one segregation energy each and any shift, and a finer k-mesh moved those by up to 0.02 eV. A longer search found no lower site for that energy. In eight more, with Li, Na, Cu, Br, Tl, Pb, Sc and Cd, r²SCAN in VASP came within 0.03 eV.", "limits": "This is one ordered interface at 0 K, with one dopant atom in each cell. It has no steps, dislocations, vacancies, clusters or second phases, which can dominate a real sample, and nothing tests whether so much of the dopant would dissolve.", "interface": "Calculated figures here are r²SCAN's, unless another method is named. The cell is a coherent (0001) superlattice of 23 Å of GaN and 23 Å of Al₀.₂₅Ga₀.₇₅N, in the wurtzite structure, at r²SCAN's lattice constant of GaN (a = 3.183 Å). The Al₀.₂₅Ga₀.₇₅N is stretched by 0.7% in the plane. The Al₀.₂₅Ga₀.₇₅N is an ordered stand-in for the random alloy, in which every N has one Al and three Ga neighbours. The two interfaces have opposite polarisation charges, and the doped one, in the cell's middle, has the Al₀.₂₅Ga₀.₇₅N on the Ga-polar face. In the clean cell no carriers screen those charges, so an electron's energy changes by −0.09 eV/nm upwards through the GaN and by +0.09 through the Al₀.₂₅Ga₀.₇₅N. These fields depend on the layers' thicknesses, and a dopant's carriers can screen them. The atoms and the period were relaxed in r²SCAN from the ideal lattice's sites. No intermixed or stepped interface was tried, and there are no dislocations.", "definitions": "The segregation energy is that of the cell with Cu on the lowest site found at the interface, less that with it on the lowest found in one side's interior, both as an interstitial. It is negative where the dopant prefers the interface, which reaches from about 2.6 Å under the boundary to 2.6 Å over it. The boundary is the height at which GaN, below, meets Al₀.₂₅Ga₀.₇₅N. The energies in sites count from that lowest site at the interface. Every cell is neutral and has one dopant, so in an interior too the dopants form a sheet. Its carriers can pass to the other side, 1 to 2 nm away, so that reference isn't a bulk crystal's at a set Fermi level. The shift is the rise that the dopant gives to the bands of Al₀.₂₅Ga₀.₇₅N against those of GaN, from the electrostatic potential at each side's deep atoms, followed along its slope to the boundary. Only one of the cell's two interfaces is doped. An offset is the edge of Al₀.₂₅Ga₀.₇₅N less that of GaN. It wasn't tried in place of N, Ga or Al, where it may lie lower.", "warnings": ["Some of these results are doubtful; see the notes after them."], "dopant_density_in_1e14_per_cm2": 2.85, "segregation_energy_eV": {"from the interior of GaN": {"r2SCAN": -0.07, "HSE06": -0.06}, "from the interior of Al₀.₂₅Ga₀.₇₅N": {"r2SCAN": -0.04, "HSE06": -0.05}}, "band_offset_shift_eV": {"r2SCAN": null, "HSE06": null}, "lowest_site_at_the_interface": {"relaxed_in": "r2SCAN", "place": "the interface", "sort": "as an interstitial", "height_over_the_boundary_A": 0.4, "neighbours": "3 N at 2.02 Å"}, "partition_energy_eV": {"inside Al₀.₂₅Ga₀.₇₅N less inside GaN": {"r2SCAN": -0.03, "HSE06": -0.01}}, "band_offsets_eV": {"r2SCAN": {"clean": {"valence": -0.21, "conduction": 0.32}}, "HSE06": {"clean": {"valence": -0.21, "conduction": 0.3}}}, "at_a_lower_density_in_r2SCAN": {"dopant_density_in_1e14_per_cm2": 0.95, "segregation_energy_eV": {"from the interior of GaN": -0.06, "from the interior of Al₀.₂₅Ga₀.₇₅N": -0.02}, "band_offset_shift_eV": null, "neighbours_at_the_interface": "3 N at 2.00 Å"}, "sites": [{"relaxed_in": "r2SCAN", "place": "the interior of GaN", "sort": "as an interstitial", "height_over_the_boundary_A": -12.6, "neighbours": "3 N at 2.00 Å", "counts_as_the_interface": false, "energy_eV": {"r2SCAN": 0.07, "HSE06": 0.06}}, {"relaxed_in": "r2SCAN", "place": "the interface", "sort": "as an interstitial", "height_over_the_boundary_A": -2.3, "neighbours": "3 N at 2.00 to 2.01 Å", "counts_as_the_interface": true, "energy_eV": {"r2SCAN": 0.13}, "band_offset_shift_eV": {"r2SCAN": null}}, {"relaxed_in": "r2SCAN", "place": "the interface", "sort": "as an interstitial", "height_over_the_boundary_A": 0.3, "neighbours": "3 N at 1.99 to 2.01 Å", "counts_as_the_interface": true, "energy_eV": {"r2SCAN": 0.19}, "band_offset_shift_eV": {"r2SCAN": null}}, {"relaxed_in": "r2SCAN", "place": "the interface", "sort": "as an interstitial", "height_over_the_boundary_A": 0.4, "neighbours": "3 N at 2.02 Å", "counts_as_the_interface": true, "energy_eV": {"r2SCAN": 0.0, "HSE06": 0.0}, "band_offset_shift_eV": {"r2SCAN": null, "HSE06": null}}, {"relaxed_in": "r2SCAN", "place": "the interface", "sort": "as an interstitial", "height_over_the_boundary_A": 2.9, "neighbours": "3 N at 2.02 Å", "counts_as_the_interface": true, "energy_eV": {"r2SCAN": 0.04, "HSE06": 0.06}, "band_offset_shift_eV": {"r2SCAN": null, "HSE06": null}}, {"relaxed_in": "r2SCAN", "place": "the interior of Al₀.₂₅Ga₀.₇₅N", "sort": "as an interstitial", "height_over_the_boundary_A": 10.6, "neighbours": "3 N at 2.02 Å", "counts_as_the_interface": false, "energy_eV": {"r2SCAN": 0.04, "HSE06": 0.05}}], "change_in_an_electrons_potential_energy": {"about": "In r²SCAN, with the dopant on that lowest site: the median over the other atoms in slices of 4 Å, against the deep atoms of GaN.", "height_over_the_boundary_A": [-22, -18, -14, -10, -6, -2, 2, 6, 10, 14, 18, 22], "eV": [0.07, 0.08, 0.05, -0.02, -0.19, -0.5, -0.84, -0.43, -0.23, -0.1, -0.01, 0.05]}, "why_null": ["For r²SCAN's shift, HSE06's shift, the lower density's shift and a shift in sites: the doped cell has a partly filled band or bent bands, so that the shift depends on where it's read."], "structures": {"about": "Cartesian positions in Å, both relaxed in r²SCAN. The doped one has the lowest site at the interface, and began with the dopant in a hole of the clean one. Atoms count from 1.", "cell": [[6.3656, 0.0, 0.0], [-3.1828, 5.5127, 0.0], [0.0, 0.0, 46.383]], "boundary_z": 23.05, "clean": ["N -0.001 1.840 0.713", "N -1.591 4.593 0.712", "N 3.182 1.838 0.668", "N 1.589 4.593 0.713", "Ga 1.595 0.922 1.338", "Ga 4.768 0.922 1.338", "Ga -0.001 3.675 1.350", "Ga 3.181 3.670 1.338", "N 1.592 0.920 3.293", "N 4.771 0.920 3.293", "N -0.001 3.675 3.301", "N 3.181 3.673 3.293", "Ga -0.001 1.837 3.931", "Ga -1.594 4.595 3.931", "Ga 3.181 1.838 3.934", "Ga 1.591 4.595 3.931", "N -0.001 1.837 5.886", "N -1.593 4.594 5.886", "N 3.181 1.838 5.888", "N 1.591 4.594 5.886", "Ga 1.590 0.919 6.523", "Ga 4.773 0.919 6.524", "Ga -0.001 3.675 6.521", "Ga 3.181 3.676 6.523", "N 1.590 0.919 8.478", "N 4.773 0.919 8.478", "N -0.002 3.675 8.477", "N 3.181 3.675 8.478", "Ga -0.001 1.838 9.114", "Ga -1.593 4.594 9.114", "Ga 3.181 1.838 9.114", "Ga 1.590 4.594 9.114", "N -0.001 1.838 11.069", "N -1.593 4.594 11.069", "N 3.182 1.838 11.069", "N 1.590 4.594 11.069", "Ga 1.590 0.919 11.705", "Ga 4.773 0.919 11.706", "Ga -0.002 3.675 11.706", "Ga 3.181 3.675 11.705", "N 1.590 0.919 13.660", "N 4.773 0.919 13.660", "N -0.001 3.676 13.660", "N 3.181 3.676 13.660", "Ga -0.001 1.838 14.297", "Ga -1.593 4.594 14.297", "Ga 3.182 1.838 14.297", "Ga 1.590 4.594 14.297", "N -0.001 1.838 16.252", "N -1.592 4.594 16.251", "N 3.181 1.838 16.251", "N 1.590 4.594 16.252", "Ga 1.590 0.919 16.888", "Ga 4.773 0.919 16.888", "Ga -0.001 3.676 16.890", "Ga 3.181 3.676 16.888", "N 1.590 0.919 18.842", "N 4.773 0.919 18.842", "N -0.001 3.676 18.845", "N 3.181 3.676 18.842", "Ga -0.001 1.837 19.480", "Ga -1.594 4.595 19.480", "Ga 3.181 1.838 19.478", "Ga 1.591 4.595 19.480", "N -0.001 1.835 21.436", "N -1.595 4.596 21.436", "N 3.181 1.838 21.430", "N 1.593 4.596 21.436", "Ga 1.592 0.920 22.075", "Ga 4.771 0.920 22.074", "Ga -0.001 3.675 22.064", "Ga 3.182 3.674 22.075", "N 1.621 0.937 24.034", "N 4.742 0.937 24.034", "N -0.001 3.675 24.010", "N 3.182 3.640 24.034", "Ga -0.001 1.838 24.651", "Ga -1.592 4.594 24.651", "Al 3.182 1.838 24.638", "Ga 1.590 4.594 24.651", "N 0.000 1.873 26.607", "N -1.561 4.576 26.607", "N 3.182 1.838 26.532", "N 1.560 4.576 26.607", "Ga 1.597 0.923 27.211", "Ga 4.767 0.923 27.212", "Al 0.000 3.675 27.207", "Ga 3.182 3.668 27.211", "N 1.624 0.938 29.168", "N 4.741 0.938 29.168", "N 0.000 3.675 29.098", "N 3.182 3.637 29.168", "Ga 0.000 1.844 29.773", "Ga -1.586 4.591 29.772", "Al 3.183 1.838 29.773", "Ga 1.586 4.591 29.773", "N 0.000 1.875 31.730", "N -1.559 4.575 31.729", "N 3.183 1.838 31.663", "N 1.559 4.575 31.730", "Ga 1.597 0.922 32.336", "Ga 4.769 0.922 32.336", "Al 0.000 3.675 32.334", "Ga 3.183 3.669 32.336", "N 1.624 0.938 34.292", "N 4.742 0.938 34.292", "N 0.000 3.675 34.224", "N 3.183 3.638 34.292", "Ga 0.000 1.844 34.898", "Ga -1.586 4.591 34.898", "Al 3.183 1.838 34.897", "Ga 1.586 4.591 34.898", "N 0.000 1.876 36.855", "N -1.559 4.575 36.855", "N 3.183 1.838 36.787", "N 1.559 4.575 36.855", "Ga 1.596 0.922 37.460", "Ga 4.769 0.922 37.460", "Al 0.000 3.675 37.459", "Ga 3.182 3.669 37.460", "N 1.623 0.938 39.417", "N 4.742 0.938 39.417", "N 0.000 3.676 39.350", "N 3.182 3.638 39.417", "Ga 0.000 1.844 40.023", "Ga -1.586 4.591 40.023", "Al 3.182 1.838 40.020", "Ga 1.586 4.591 40.023", "N -0.001 1.876 41.980", "N -1.559 4.575 41.980", "N 3.182 1.838 41.909", "N 1.558 4.575 41.980", "Ga 1.597 0.923 42.584", "Ga 4.767 0.923 42.584", "Al -0.001 3.675 42.585", "Ga 3.182 3.668 42.584", "N 1.625 0.939 44.540", "N 4.738 0.939 44.540", "N -0.001 3.675 44.478", "N 3.182 3.635 44.540", "Ga -0.001 1.842 45.144", "Ga -1.589 4.592 45.143", "Al 3.182 1.838 45.152", "Ga 1.587 4.592 45.144"], "doped": ["N -0.001 1.837 0.712", "N -1.590 4.590 0.712", "N 3.182 1.835 0.667", "N 1.589 4.590 0.712", "Ga 1.596 0.919 1.332", "Ga 4.768 0.919 1.332", "Ga -0.001 3.672 1.343", "Ga 3.182 3.666 1.332", "N 1.593 0.917 3.280", "N 4.772 0.917 3.280", "N 0.000 3.672 3.288", "N 3.182 3.670 3.280", "Ga 0.000 1.834 3.911", "Ga -1.593 4.592 3.911", "Ga 3.182 1.835 3.914", "Ga 1.592 4.592 3.911", "N 0.000 1.834 5.860", "N -1.592 4.591 5.860", "N 3.183 1.835 5.862", "N 1.592 4.591 5.860", "Ga 1.591 0.916 6.489", "Ga 4.774 0.916 6.489", "Ga 0.000 3.672 6.487", "Ga 3.183 3.673 6.489", "N 1.591 0.916 8.439", "N 4.774 0.916 8.439", "N 0.000 3.673 8.438", "N 3.182 3.673 8.439", "Ga 0.000 1.835 9.065", "Ga -1.592 4.591 9.065", "Ga 3.182 1.835 9.065", "Ga 1.591 4.591 9.065", "N 0.000 1.836 11.018", "N -1.592 4.592 11.018", "N 3.183 1.836 11.017", "N 1.591 4.592 11.018", "Ga 1.592 0.917 11.641", "Ga 4.774 0.917 11.641", "Ga 0.000 3.673 11.642", "Ga 3.183 3.673 11.641", "N 1.592 0.918 13.597", "N 4.773 0.918 13.597", "N 0.000 3.674 13.597", "N 3.183 3.673 13.597", "Ga 0.000 1.836 14.216", "Ga -1.592 4.593 14.216", "Ga 3.183 1.836 14.219", "Ga 1.592 4.593 14.216", "N 0.000 1.836 16.175", "N -1.592 4.594 16.175", "N 3.183 1.837 16.181", "N 1.592 4.594 16.175", "Ga 1.589 0.917 16.793", "Ga 4.777 0.917 16.793", "Ga 0.000 3.674 16.787", "Ga 3.183 3.677 16.793", "N 1.588 0.916 18.761", "N 4.778 0.916 18.761", "N 0.000 3.675 18.746", "N 3.183 3.679 18.761", "Ga 0.000 1.845 19.375", "Ga -1.584 4.590 19.374", "Ga 3.183 1.837 19.341", "Ga 1.585 4.590 19.375", "N 0.001 1.854 21.352", "N -1.576 4.586 21.352", "N 3.184 1.838 21.323", "N 1.578 4.586 21.352", "Ga 1.626 0.938 21.948", "Ga 4.742 0.938 21.949", "Ga 0.001 3.675 22.012", "Ga 3.184 3.637 21.949", "N 1.661 0.957 24.058", "N 4.710 0.958 24.058", "N 0.002 3.675 23.991", "N 3.186 3.599 24.058", "Ga 0.002 1.929 24.769", "Ga -1.510 4.548 24.770", "Al 3.185 1.838 24.686", "Ga 1.515 4.549 24.769", "N 0.002 1.885 26.690", "N -1.548 4.570 26.690", "N 3.185 1.838 26.579", "N 1.552 4.571 26.689", "Ga 1.608 0.927 27.291", "Ga 4.762 0.928 27.291", "Al 0.002 3.676 27.330", "Ga 3.185 3.659 27.291", "N 1.628 0.939 29.233", "N 4.742 0.939 29.234", "N 0.002 3.675 29.190", "N 3.185 3.636 29.233", "Ga 0.002 1.840 29.856", "Ga -1.587 4.593 29.856", "Al 3.185 1.838 29.850", "Ga 1.591 4.593 29.856", "N 0.001 1.873 31.797", "N -1.559 4.575 31.797", "N 3.184 1.837 31.727", "N 1.561 4.575 31.797", "Ga 1.599 0.922 32.407", "Ga 4.769 0.922 32.407", "Al 0.001 3.674 32.402", "Ga 3.184 3.667 32.407", "N 1.625 0.937 34.351", "N 4.742 0.937 34.351", "N 0.001 3.674 34.282", "N 3.183 3.636 34.351", "Ga 0.000 1.843 34.957", "Ga -1.585 4.589 34.957", "Al 3.183 1.836 34.956", "Ga 1.586 4.589 34.957", "N 0.000 1.874 36.902", "N -1.558 4.573 36.902", "N 3.183 1.836 36.836", "N 1.559 4.573 36.902", "Ga 1.597 0.920 37.507", "Ga 4.769 0.920 37.507", "Al 0.000 3.673 37.505", "Ga 3.183 3.667 37.507", "N 1.624 0.935 39.453", "N 4.742 0.935 39.453", "N 0.000 3.673 39.386", "N 3.183 3.636 39.453", "Ga 0.000 1.842 40.057", "Ga -1.586 4.588 40.057", "Al 3.183 1.835 40.053", "Ga 1.586 4.589 40.057", "N 0.000 1.873 42.004", "N -1.559 4.573 42.004", "N 3.182 1.835 41.934", "N 1.558 4.573 42.004", "Ga 1.598 0.920 42.605", "Ga 4.767 0.920 42.605", "Al 0.000 3.673 42.606", "Ga 3.182 3.665 42.605", "N 1.626 0.936 44.552", "N 4.739 0.936 44.552", "N 0.000 3.673 44.490", "N 3.182 3.632 44.552", "Ga 0.000 1.839 45.151", "Ga -1.588 4.589 45.151", "Al 3.182 1.835 45.159", "Ga 1.587 4.589 45.151", "Cu 6.368 0.000 23.425"]}, "notes_on_the_results": {"warnings": ["The cell's built-in field acts on any carriers that the dopant frees, so its values depend on the layers' thickness."]}, "run_times": ["r²SCAN relaxation in our DFT code, 28 runs (144 to 145 atoms): 77 to 672 s each on 16 vCPUs (AMD EPYC, Intel Xeon).", "search of the dopant's sites with the learned potential PET-MAD (144 atoms): 334 s on 16 vCPUs (AMD EPYC).", "r²SCAN single point in our DFT code, 13 runs (144 to 145 atoms): 50 to 311 s each on 16 vCPUs (AMD EPYC).", "r²SCAN single point in our DFT code, 6 runs (145 atoms): 312 to 330 s each on 32 vCPUs (AMD EPYC).", "run in our DFT code that needed a larger machine (144 atoms): 211 s on 16 vCPUs (AMD EPYC).", "HSE06 single point in our DFT code (144 atoms): 93 s on 60 vCPUs (AMD EPYC).", "HSE06 single point in our DFT code, 8 runs (145 atoms): 109 to 332 s each on 32 vCPUs (AMD EPYC, Intel Xeon).", "HSE06 single point in our DFT code (144 atoms): 199 s on 16 vCPUs (AMD EPYC).", "r²SCAN relaxation in our DFT code, 4 runs (432 to 433 atoms): 251 to 941 s each on 32 vCPUs (AMD EPYC).", "r²SCAN single point in our DFT code, 4 runs (432 to 433 atoms): 668 to 1,354 s each on 60 vCPUs (Intel Xeon).", "r²SCAN band edges of a bulk crystal in our DFT code, 4 runs (4 to 16 atoms): 6 to 23 s each on 16 vCPUs (AMD EPYC).", "HSE06 band edges of a bulk crystal in our DFT code, 2 runs (4 to 16 atoms): 10 to 40 s each on 16 vCPUs (AMD EPYC)."]}